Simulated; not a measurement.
{"formula": "NpPt6B2", "space_group": "P6/mmm", "property": "Mössbauer parameters", "of": {"nucleus": "237Np"}, "method": {"name": "r²SCAN", "program": "dft", "known_error": "In our tests its isomer shifts missed 6 measured ones by 6 mm/s on average, of a range of 92."}, "notes": ["The parameters are for atoms at rest. They are calculated with harder PAW data than usual. Velocities are for the γ ray of 59.54 keV. The coupling is eQVzz, for the ground level's tabulated quadrupole moment Q of +3886 mb (Stone, IAEA, INDC(NDS)-0833, 2021).", "The isomer shift is against NpAl₂, from the density at the nucleus by a straight line that is fitted to the measured shifts of 6 sites. So few sites, of which only one is in a metal, make the known error itself unsure. The one of Np(VI) was missed by 16 mm/s when it was left out of the fit. We haven't compared this nucleus's calculated couplings with measured ones.", "Spin–orbit coupling is left out, which can move the gradients at and beside Np and Pt. In our tests it moved some heavy elements' by next to nothing, and Bi's in Bi₂Se₃ by over half.", "The gradients are those of the magnetic state, whose order, uneven filling of the orbitals or slight distortion can give a site a gradient or an asymmetry that the structure's symmetry forbids.", "The remaining notes are on the crystal's structure and ground state.", "A partly filled 5f shell has several states in r²SCAN, and a calculation can end in one that is up to 0.1 eV per atom above the lowest, with another gap and another ranking of the magnetic orders. In our tests, r²SCAN's volumes for metals with moments on uranium, plutonium or americium ran from 6% too small to 15% too large.", "The ground state's moments on neptunium are the spins alone, without the orbital moments that spin–orbit coupling brings. The real moments on neptunium, and their order, may be quite different, and in many such metals they vanish.", "DFT can miss strong correlation in the 5f bands of neptunium, so the real states at the Fermi level may be quite different.", "r²SCAN can give a metal moments that are too large, or that the real one lacks, and can choose the wrong order."], "values": {"sites": {"Np": {"isomer_shift_mm_per_s": 8, "quadrupole_coupling_mm_per_s": null}}}, "structure": {"cell": {"a": 5.581, "c": 5.544}, "sites": [["Np", "1a", 0, 0, 0], ["Pt", "6i", 0.5, 0, 0.2469], ["B", "2d", "1/3", "2/3", 0.5]], "relaxed_in": "r²SCAN", "starting_structure": "a guess, made by putting other elements into another crystal's structure, and relaxing or resizing it with learned potentials"}, "ground_state": {"method": "r²SCAN", "program": "dft", "energy_above_hull_meV_per_atom": 0, "magnetic_order": "antiferromagnetic"}, "notes_on_the_results": {"notes": ["At Np the calculation gives a quadrupole coupling eQVzz of +91.89 mm/s, from Vzz = +47.0 along c and η = 0, with Vzz in 10²¹ V/m².", "No quadrupole coupling is given as a value, since the f shell may be partly filled, and this calculation can't be relied on for which of its orbitals are filled.", "No hyperfine field is given, since at Np it usually comes mostly from the 5f electrons' orbital moment, which needs spin–orbit coupling."]}, "run_times": {"this_property": ["r²SCAN single point with electric field gradients, 2 runs (18 atoms, spin-polarised, 800 eV cutoff): 61 s (864 k-points) and 95 s (405 k-points) on 16 vCPUs."]}}